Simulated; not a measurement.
{"formula": "PbS", "space_group": "I4/mmm", "property": "effective masses", "method": {"name": "r²SCAN+rVV10 without spin–orbit coupling or phonons, as the bare bands' conductivity masses, averaged over each edge's carriers at 300 K", "program": "The DFT code and BoltzTraP2 26.3.1", "known_error": "In our tests against HSE06 with spin–orbit coupling, r²SCAN's mean masses were 8% off for the electrons of 12 semiconductors and 13% off for the holes of nine, which were mostly too light."}, "notes": ["A carrier's mass is the harmonic mean over directions.", "The distance to the next band is the least at one k-point, among the states within 0.1 eV of the edge.", "Spin–orbit coupling on its heavy atoms can change the masses markedly.", "Coordinates of k are in the reciprocal axes of the conventional cell.", "The remaining notes are on the crystal's structure and ground state.", "With spin–orbit coupling a gap in r²SCAN+rVV10 is usually too narrow, so it needn't be nearer the real one than the gap without."], "caution": "The crystal's structure or ground state is in some doubt; see the notes after the results.", "structure": {"cell": {"a": 4.184, "c": 13.014}, "sites": [["Pb", "4e", 0, 0, 0.1404], ["S", "4e", 0, 0, 0.3455]], "relaxed_in": "r²SCAN+rVV10", "starting_structure": "a calculated one from the Alexandria database"}, "values": {"electron_mass_mₑ": 0.29, "electron_masses_by_direction_mₑ": {"in the ab plane": 1.4, "along c": 0.11}, "electron_density_of_states_mass_mₑ": 0.61, "effective_density_of_conduction_states_at_300_K_per_cm3": 1.2e+19, "conduction_bottom_at": "zone-boundary point k = (0, 0, 1)", "distance_to_the_next_conduction_band_eV": 3.61, "hole_mass_mₑ": 0.28, "hole_masses_by_direction_mₑ": {"in the ab plane": 0.2, "along c": 1.1}, "hole_density_of_states_mass_mₑ": 0.85, "effective_density_of_valence_states_at_300_K_per_cm3": 2e+19, "valence_top_at": "near k = (0.41, 0, 1)", "distance_to_the_next_valence_band_eV": 0.78}, "measured": ["Measured on PbS (Fm-3m): electron mass 0.16 m_e (300 K, n-type, 1-17e17 cm-3, apparent Faraday mass assuming spherical energy surfaces, Faraday rotation).", "Measured on PbS (halite, Fm-3m): electron mass 0.16 m_e (density-of-states).", "Measured on PbS (halite, Fm-3m): electron mass 0.16 m_e.", "Measured on PbS (Fm-3m): electron mass 0.1 m_e.", "Measured on PbS (Fm-3m): hole mass 0.1 m_e (approximate).", "Measured on PbS (halite, Fm-3m): hole mass 0.1 m_e (density-of-states).", "Measured on PbS (Fm-3m): hole mass 0.1 m_e."], "ground_state": {"method": "r²SCAN+rVV10", "program": "dft", "energy_above_hull_meV_per_atom": 78, "magnetic_order": "none"}, "notes_on_the_results": {"notes": ["The remaining notes are on the crystal's structure and ground state.", "The crystal lies 78 meV per atom above another structure of this formula, a measured one (COD 9013402) in space group Fm-3m.", "Spin–orbit coupling narrows the gap in r²SCAN+rVV10 little, if at all. In our tests on such compounds of Pb, Bi or Po, that gap was typically 20 to 30% narrower than HSE06's, which may itself be too wide."]}, "run_times": {"this_property": ["r²SCAN+rVV10 single point with band energies, 7 runs (4 atoms, 243 k-points): from 5 s (bands at 1 k-point) to 10 s (bands at 250 k-points) on 4 vCPUs (AMD EPYC), summing to 56 s.", "BoltzTraP2, band interpolation and Boltzmann transport (4 atoms, 3 bands, 781 irreducible k-points): 33 s on 4 vCPUs (AMD EPYC).", "Together these used 5.9 vCPU-minutes."]}}